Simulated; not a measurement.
{"formula": "OsSi", "space_group": "P2_13", "property": "relaxed structure and ground state", "method": {"name": "revPBE+D3", "program": "dft", "in_general": "The crystal is relaxed with density functional theory in a plane-wave PAW code, using revPBE+D3, with spin. That is revPBE, a GGA functional, with the D3(BJ) correction for dispersion forces. DFT starts from a learned potential's guess (PET-MAD or PET-OMat) where that lies near the starting structure, and from the starting structure too where the guess goes far. A few collinear magnetic orders are tried wherever a moment survives, and the relaxation keeps the starting symmetry unless such an order lowers it. All this is at 0 K, for perfectly ordered crystals, without zero-point energy, spin–orbit coupling or a Hubbard U."}, "structure": {"cell": {"a": 4.711}, "sites": [["Os", "4a", 0.1204, 0.1204, 0.1204], ["Si", "4a", 0.4118, 0.4118, 0.4118]], "relaxed_in": "revPBE+D3", "starting_structure": "a measured one from the Crystallography Open Database", "before_relaxation": {"space_group": "P2_13", "cell": {"a": 4.729}, "sites": [["Os", "4a", 0.11, 0.11, 0.11], ["Si", "4a", 0.41, 0.41, 0.41]]}}, "values": {"volume_Å3_per_atom": 13.07, "density_g_per_cm3": 13.87, "formation_energy_eV_per_atom": -0.507, "band_gap_eV": 0.5, "least_direct_gap_eV": 0.56, "magnetic_order": "none"}, "measured": ["Measured at an unlisted temperature: a = 4.729 Å (Korst et al., Journal of Physical Chemistry 61, 1541, 1957; COD 1527671). The relaxed volume is 1.1% smaller. In the measured cell, the relaxed fractional coordinates put every atom within 0.09 Å of its measured place."], "notes_on_the_results": {"notes": ["Relaxed OsSi: space group P2_13, 8 atoms in the primitive cell, 13.07 Å³ per atom, 13.87 g/cm³", "Neighbours: Os has 7 Si (1 at 2.38, 3 at 2.42 and 3 at 2.70 Å) and 6 Os at 2.89 Å. Si has 7 Os (1 at 2.38, 3 at 2.42 and 3 at 2.70 Å). The shortest Si–Si distance is 2.93 Å.", "Formation energy: −0.507 eV per atom, from hcp Os (space group P6_3/mmc) and Si (space group Fd-3m).", "Magnetism: no moments survive from a start with parallel spins.", "Band gap (revPBE+D3): 0.50 eV, indirect, from a point near k = (0.27, 0.04, 0) to a point near k = (0.4, 0.09, 0). At their nearest, the two edges' k-points lie 0.20 Å⁻¹ apart. The least direct gap is 0.56 eV, at a point near k = (0.36, 0.09, 0). Here k is in the reciprocal axes of the conventional cell."]}, "run_times": {"this_calculation": ["revPBE+D3 single point, 2 runs (8 atoms): 3 s (432 k-points) and 7 s (5×5×5 k-mesh, spin-polarised) on 4 vCPUs.", "revPBE+D3 relaxation (8 atoms, 250 k-points, 5 steps): 12 s on 4 vCPUs (AMD EPYC).", "revPBE+D3 single point with band energies, 3 runs (8 atoms, 250 k-points): from 3 s (bands at 20 k-points) to 7 s (bands at 71 k-points) on 4 vCPUs (AMD EPYC), summing to 14 s.", "s-dftd3, D3 dispersion energies at several volumes (8 atoms): 1 s on 4 vCPUs (AMD EPYC).", "Together these used 2.5 vCPU-minutes."]}}